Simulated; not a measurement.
{"step": "RuF5* + H* → RuF4* + HF*", "covered_by": "H*, 12 in the cell, or 11.8 a nm²", "face": "Ru(0001)", "about": "Part of a network of reactions for the thermal atomic layer deposition of Ru on itself. The slab was cut from the crystal at rev-vdW-DF2's lattice (a = 2.711, c = 4.276 Å), and is 6.4 Å thick, with its lowest 50% of atoms held. In rev-vdW-DF2's tests of this slab with Cl, CO and an adatom, a finer k-mesh than the energies' moved an energy of adsorption by up to 0.01 eV (0.5%), a wider cell (where the site was the same) by 0.01 eV (0.6%), and more held layers by 0.07 eV (3.3%), where the percentages are of those energies' mean size.", "method": "Plane-wave PAW DFT in our DFT code. rev-vdW-DF2 made the structures and vibrations, from starts that learned potentials proposed, and r²SCAN+rVV10, optB88-vdW and RPBE are single points on those structures. optB88-vdW is close kin to rev-vdW-DF2, so their agreement shows little. RPBE has no dispersion, so it binds large fragments too weakly, to the slab and to each other. A star marks what is adsorbed. Energies are electronic, with no zero-point energy unless they say so. PET-MAD ran with D3 dispersion. The slab is Ru64, with its lowest 32 atoms held, in a cell of 1.02 nm² by 22.5 Å, with a dipole correction. Its k-mesh is 2×2 shifted for structures and 3×3 shifted for energies, which are extrapolated from a Gaussian smearing of 0.2 eV. Each energy had a search for lower electronic states. rev-vdW-DF2's also tested for a magnet, and the other methods have spin only where it found one. In a bond or a structure the slab's atoms are marked (s) and the layer's (l), and z is from the slab's highest atom under the layer alone. Atoms count as bonded within 1.22 times the sum of their covalent radii plus 0.1 Å, and hollows of different stacking aren't told apart. Wavenumbers are with the slab held still, so by the reduced mass the stretch of a bond to one of its atoms is too low, by up to about half where that atom is much the lighter. The layer is held still too, so the stretch of a heavy atom's bond to one of its light atoms can be several times too low. The layer's copies are spectators, and whatever the equation names is added to them. Every structure has that same count, which stay whole on the slab but are arranged anew, and its energy is taken against the layer alone, as its own search arranged it, which needn't be the lowest way. What is added can squeeze the spectators into the rest of a small cell, which can cost more than on a wide face at this coverage. Only a metal atom that is added, bare or in a complex, may bond to spectators, and not if one of its ligands is their like. Any other bond to one counts as another species, and so as another step. Whether such a layer would form, or last at a process's temperature, isn't tested here. Each reactant and product is at its lowest found, in a cell of its own with the whole layer. But RuF5* was sought by landing the free molecule, so a lower form may lie behind a barrier. A path may pass through such a form, and the values still count from the given one.", "the_layer_alone_in_rev-vdW-DF2": {"copies_by_their_bonds": {"H to 3 Ru": 12}}, "search": "The learned potential PET-MAD began 18 scans and 40 guesses with the bonds half made, tried tops in 64 further arrangements of the spectators, and refined the lowest. DFT tried 2 of its lowest paths, and a lower one may exist. Moves between sites, of the spectators too, are taken to be faster than the step.", "known_errors": ["Against 15 barriers of small molecules on Ru, Rh, Ir and NiAl, derived from measurements (three are those of functionals that match molecular beams, one of them RPBE), the mean absolute error was 0.41 eV (46% of the mean size) in rev-vdW-DF2, 0.50 (55%) in r²SCAN+rVV10, 0.35 (39%) in optB88-vdW and 0.16 (18%) in RPBE. On average rev-vdW-DF2 put the 7 from the gas 0.56 eV (77%) too low, the 5 splittings on the surface 0.29 eV (31%) too low and the 3 recombinations 0.28 eV (22%) too high. In rev-vdW-DF2, 29 differences between them of over 0.2 eV (0.87 on average) were 58% off, and 86% had the right sign. So rev-vdW-DF2 missed our pass mark (0.2 eV and 25%, with differences under 50% off and 85% right in sign). RPBE met it. Trends between faces are barely tested. No measured case had a halogen, a precursor or a large ligand, or was on Mo or a silicide.", "In all 26 whole reactions that were checked against tabulated enthalpies (of metal halides, carbonyls and RuO₄), all four methods put the way from the gaseous precursor to the film too far uphill, by a mean 1.6 to 1.9 eV a molecule (47% to 57% of the mean size). Their spread doesn't show this error, and how it's shared among the steps is unknown.", "That check is of clean faces. Among spectators only two values were checked, water's binding among O on Ru and CO's barrier to burning among O on Rh (with 0.44 of a layer, against the measured 0.5), and the mean absolute error was 0.18 eV (20% of the mean size) in rev-vdW-DF2, 0.33 (37%) in r²SCAN+rVV10, 0.18 (21%) in optB88-vdW and 0.27 (30%) in RPBE. These are too few for a pass.", "A lower arrangement may exist. A fragment that is no step's reactant has seldom had such a start.", "Of 161 random states and tops on covered faces, a search twice as long from another seed found one lower by over 0.1 eV for 29 (18%), by 1.12 eV at most, and only a higher one for 25. It found one for 1 of the 2 that had none.", "In 14 random cases with no spin in the narrower cells, VASP's r²SCAN+rVV10 gave the saddles' heights over their two ends within 0.008 eV of this program's on average (1.0% of their mean size), and 0.04 eV at worst."], "outcome": "On the lowest proposed path DFT couldn't converge this step's saddle, so the barrier is only an estimate, which may be too high or too low. The top is no stationary point: DFT relaxed it with its reacting coordinates held where PET-MAD's path was highest, and with springs on any other bond within the adsorbate that was about to part. Its distances from the slab were held too, as a first relaxation slid away from that point or was otherwise unsound. ", "in_rev-vdW-DF2": {"apart": {"RuF5*": "Ru to 3 Ru; F to 1 Ru (×4)", "H*": "H to 3 Ru"}, "at_the_top": {"bonds_to_the_slab_Å": {"Ru1–Ru(s)": [2.39], "F2–Ru(s)": [2.1], "F3–Ru(s)": [2.21], "F5–Ru(s)": [2.09], "F6–Ru(s)": [2.21], "H7–Ru(s)": [2.0]}, "own_bonds_Å": {"Ru1–F2": 2.05, "Ru1–F3": 2.03, "Ru1–F4": 2.01, "Ru1–F5": 2.03, "Ru1–F6": 2.01}, "bader_charge_e": -1.33, "bader_charges_e": {"Ru1": 1.4, "F2": -0.58, "F3": -0.59, "F4": -0.57, "F5": -0.58, "F6": -0.59, "H7": 0.18}, "work_function_eV": {"the_layer_alone": 5.26, "with_it": 5.7}, "wavenumbers_cm-1": "785i 67 89 103 145 168 210 247 259 288 291 298 335 341 353 386 398 411 425 495 690", "to_the_nearest_spectators_Å": ["F2–H(l) 2.25", "F5–H(l) 2.25", "F3–H(l) 2.25"]}}, "notes": ["The clean face's top is no saddle."], "run_times": ["a search for a fragment's layers with the learned potential PET-MAD (88 atoms): 776 s on 16 vCPUs (AMD EPYC).", "anneals by molecular dynamics, and relaxations with a learned potential, and not DFT (76 atoms): 118 s on one shared H100.", "relaxations with a learned potential, and not DFT (76 atoms): 1 s on one shared H100.", "rev-vdW-DF2 relaxation of a slab in our DFT code, 4 runs (76 atoms): 24 to 34 s each on 16 vCPUs (AMD EPYC).", "rev-vdW-DF2 single point on a slab in our DFT code, with a search for lower electronic states, 3 runs (76 to 83 atoms): 17 to 607 s each on 16 vCPUs (AMD EPYC, Intel Xeon).", "a search for a fragment's poses with the learned potential PET-MAD (70 atoms): 633 s on 16 vCPUs (AMD EPYC).", "a search for a step's saddles with the learned potential PET-MAD, 2 runs (71 to 83 atoms): 1,970 to 4,545 s each on 16 vCPUs (AMD EPYC).", "a search for a fragment's poses among spectators with the learned potential PET-MAD (82 atoms): 560 s on 16 vCPUs (AMD EPYC).", "rev-vdW-DF2 search for a saddle and its ends in our DFT code, with the learned potential PET-MAD choosing the steps (83 atoms): 5,934 s on 16 vCPUs (Intel Xeon).", "r²SCAN+rVV10 single point on a slab in our DFT code, with a search for lower electronic states, 2 runs (76 to 83 atoms): 101 to 141 s each on 16 vCPUs (AMD EPYC).", "optB88-vdW single point on a slab in our DFT code, with a search for lower electronic states, 2 runs (76 to 83 atoms): 32 to 48 s each on 16 vCPUs (AMD EPYC).", "RPBE single point on a slab in our DFT code, with a search for lower electronic states, 2 runs (76 to 83 atoms): 26 to 82 s each on 16 vCPUs (AMD EPYC, Intel Xeon).", "rev-vdW-DF2 relaxation of a held top in our DFT code, with the learned potential PET-MAD choosing the steps (83 atoms): 136 s on 16 vCPUs (Intel Xeon).", "rev-vdW-DF2 force constants of an adsorbate by finite differences in our DFT code, 2 runs (83 atoms): 229 to 406 s each on 16 vCPUs (AMD EPYC)."]}